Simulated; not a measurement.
{"formula": "ZnSc2O4", "space_group": "Fd-3m", "property": "point defect", "of": {"defect": "Sc on Zn's site"}, "method": {"name": "r²SCAN supercell at one k-point, searched from several starting structures in PBEsol, relaxed in VASP, given its energies by single points in our DFT code, corrected for its size, and set against HSE06's band edges", "program": "VASP 6.6.1 for the supercells' structures, with our DFT code for their energies, our DFT code for the band edges and the permittivity, and pydefect 0.10.1 for the correction", "known_error": "This sort of defect wasn't checked systematically, but donors' levels deeper than 0.1 eV were 0.4 eV from measured ones on average, and anion vacancies' 0.6 eV; formation energies were 0.5 eV off for Schottky and Frenkel pairs, nearly all in halides, and a like calculation of neutral oxygen vacancies was 0.8 eV off. All those tests but the oxygen vacancies' had VASP's energies for the supercells, and not our DFT code's. The cells weren't relaxed again in our DFT code, which would usually change the energies only slightly."}, "notes": ["Charges from +1 to −1 were calculated, in a supercell of 84 atoms whose images lie 10.7 Å apart. There, at one mean-value k-point, away from Γ, VASP relaxed nine defect structures with PBEsol, and then, with r²SCAN, the best at each charge that the defect held. A relaxation stops, often at its first step in the second functional, once it is predicted to gain under 4 meV more in the first or 8 meV in the second, and that gain is counted. One that runs out of steps may have up to 50 meV left. The size correction (after Kumagai and Oba) uses a static permittivity of 15.5.", "The remaining notes are on the crystal's structure and ground state.", "The gap in r²SCAN is typically 20 to 30% too narrow, by our tests."], "caution": "Some of these results are doubtful; see the notes after them.", "values": {"host_band_gap_eV": 4.88, "stable_charges": [1, 0], "further_charges_may_be_stable": true, "transition_levels": [{"charges": "+1/0", "above_valence_band_eV": 4.85, "below_conduction_band_eV": 0.03, "kind": "shallow donor"}], "formation_energy_with_fermi_level_at_valence_band_top_eV": {"+1": -2.99, "0": 1.86}, "formation_energy_with_fermi_level_in_mid_gap_eV": -0.55, "growth_for_these_energies": {"favours_the_defect": "most", "chemical_potentials_from_elements_at_0_K_eV": {"Sc": -4.73, "Zn": 0.0}, "in_equilibrium_with": ["the phases into which the crystal would decompose, in its place", "elemental Zn", "solid Sc₂O₃ from the Materials Project", "solid ZnO from the Materials Project"]}, "opposite_growth": {"chemical_potentials_from_elements_at_0_K_eV": {"Sc": -7.99, "Zn": -2.17}, "in_equilibrium_with": ["the phases into which the crystal would decompose, in its place", "O₂ gas at 1000 K and 1 bar", "solid Sc₂O₃ from the Materials Project", "solid ZnO from the Materials Project"], "adds_to_formation_energy_eV": 1.09}}, "structure": {"origin_choice": 2, "cell": {"a": 8.727}, "sites": [["Zn", "8a", 0.125, 0.125, 0.125], ["Sc", "16d", 0.5, 0.5, 0.5], ["O", "32e", 0.2587, 0.2587, 0.2587]], "relaxed_in": "r²SCAN", "starting_structure": "a calculated one from the Open Quantum Materials Database"}, "ground_state": {"method": "r²SCAN", "program": "our DFT code", "energy_above_hull_meV_per_atom": 41, "magnetic_order": "none"}, "notes_on_the_results": {"notes": ["Aligned by the mean electrostatic potential, HSE06's valence-band top lies 0.75 eV below r²SCAN's, and its conduction-band bottom 0.47 eV above r²SCAN's, whose gap is 3.66 eV with the supercell's settings. Unless it is said below, a deep level stays put while those edges move, so its depth changes by that edge's shift.", "The formation energies and levels are from single points in our DFT code with r²SCAN, at the same k-point, on the structures that VASP relaxed: the perfect cell's and the defect's at a charge of +1. The elements' energies are our DFT code's too, as the chemical potentials are. The structures, the spins, the orbitals that decide which states count and the band masses are VASP's. So are r²SCAN's own gap and band edges above.", "The level (+1/0) is shallow: no deeper state of its electron was found by a search that began in PBEsol, and a hydrogen-like model with a calculated band mass of 0.47 free-electron masses binds it by roughly 0.027 eV.", "At a charge of +1, it has 4 O at 2.02 Å, where Zn had 4 O at 2.02 Å.", "These energies put the crystal 41 meV per atom above its competing phases of other formulas, so it is taken as level with them, which narrows the chemical potentials' range or fixes them.", "Where Sc has a partly filled d or f shell, its levels are less sure, since r²SCAN misplaces such a shell. At a charge of −1 the extra electrons spread widely from each of the search's usual starting structures that settled in PBEsol, whose conduction band lies too low. So three distorted starting structures were relaxed again at a k-point where that band lies 0.48 eV higher. None gave a settled structure with those electrons localised in the gap. A DX centre isn't ruled out.", "O₂ is taken as no richer than at 1000 K and 1 bar, and all else is at 0 K. With the Fermi level less than 2.99 eV above the valence-band top its energy is below zero, so it would form until it had pushed the Fermi level back.", "Only the nearest neighbours are listed, so longer bonds may be left out. HSE06 often makes so wide a gap too narrow, by a few tenths of an eV or, in the widest, by over 2 eV, so levels may lie further from one edge or both than is given, and one just inside the true gap may be missed. The edges' error also passes into the formation energies of charged states, and of those with a shallow or localised carrier."]}, "run_times": {"this_property": ["Our DFT code, r²SCAN single point, 3 runs: from 3 s (14 atoms, 4×4×4 k-mesh) to 32 s (84 atoms, 1 k-point) on 4 vCPUs, summing to 63 s.", "Our DFT code, HSE06 single point (14 atoms, 3×3×3 k-mesh): 9 s on 16 vCPUs (AMD EPYC).", "Our DFT code, r²SCAN single point with band energies (14 atoms, 5×5×5 k-mesh, bands at 4 k-points): 6 s on 4 vCPUs (Intel Xeon Platinum 8375C).", "Our DFT code, r²SCAN DFPT Γ-point phonons, permittivity and Born charges with their ground state (14 atoms, 4×4×4 k-mesh, further k-points of its own for the field's response): 87 s on 4 vCPUs (Intel Xeon Platinum 8375C).", "pydefect, finite-size charge corrections, 12 runs: 2 to 4 s each on 4 vCPUs (AMD EPYC), summing to 28 s.", "Its runs, timed or not, include those on the perfect crystal, and any on an element, but not those behind its hull of competing phases."]}}